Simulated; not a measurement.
{"formula": "CaGa2Se4", "space_group": "Fddd", "property": "point defect", "of": {"defect": "Se vacancy", "site": ["Se", "32h", 0.0016, 0.2501, 0.6636]}, "method": {"name": "DD-RSH-CAM supercell at one k-point, with the atoms held where r²SCAN left them after a search in PBEsol, and corrected for its size", "program": "VASP 6.6.1, with our DFT code for the band gap and the permittivities, and pydefect 0.10.1 for the correction", "known_error": "Seven anion vacancies' levels were 0.2 eV from measured ones on average."}, "notes": ["Only the nearest neighbours are listed, so longer bonds may be left out.", "The remaining notes are on the crystal's structure and ground state.", "The gap in r²SCAN is typically 20 to 30% too narrow, by our tests."], "caution": "Some of these results are doubtful; see the notes after them.", "values": {"host_band_gap_eV": 3.54, "stable_charges": [2, 0, -1, -2], "further_charges_may_be_stable": true, "transition_levels": [{"charges": "+2/0", "above_valence_band_eV": 1.69, "below_conduction_band_eV": 1.85}, {"charges": "0/-1", "above_valence_band_eV": 2.77, "below_conduction_band_eV": 0.76}, {"charges": "-1/-2", "above_valence_band_eV": 2.89, "below_conduction_band_eV": 0.64}]}, "structure": {"origin_choice": 2, "cell": {"a": 12.737, "b": 21.107, "c": 21.213}, "sites": [["Ca", "8a", 0.125, 0.125, 0.125], ["Ca", "8b", 0.125, 0.125, 0.625], ["Ca", "16g", 0.125, 0.125, 0.3729], ["Ga", "32h", 0.0848, 0.3044, 0.2497], ["Ga", "32h", 0.1237, 0.2612, 0.7506], ["Se", "32h", 0.0021, 0.0932, 0.2486], ["Se", "32h", 0.016, 0.083, 0.7514], ["Se", "32h", -0.0016, 0.2502, 0.1631], ["Se", "32h", 0.0016, 0.2501, 0.6636]], "relaxed_in": "r²SCAN", "starting_structure": "a measured one from the Crystallography Open Database"}, "ground_state": {"method": "r²SCAN", "program": "our DFT code", "energy_above_hull_meV_per_atom": 0, "magnetic_order": "none"}, "notes_on_the_results": {"notes": ["Charges from +2 to −2 were calculated, in a supercell of 56 atoms whose images lie 12.3 Å apart. There, at one mean-value k-point, away from Γ, VASP relaxed 16 defect structures with PBEsol, and then, with r²SCAN, the best at each charge that the defect held. A relaxation stops, often at its first step in the second functional, once it is predicted to gain under 4 meV more in the first or 8 meV in the second, and that gain is counted. One that runs out of steps may have up to 50 meV left. The size correction (after Kumagai and Oba) uses a static permittivity of 9.8 to 12.6 by axis. Of three sites it is on the one that is lowest at a charge of +2, by 0.11 and 0.29 eV in PBEsol. Its other charges were started only there, and on another site its levels may differ. Of the four sites that Se has, only three were calculated.", "VASP then ran DD-RSH-CAM on five of the defect's structures and on the perfect cell, with the atoms held. Those are the states that were stable in r²SCAN or might become so, and the hybrid hasn't tested any other charge. The valence-band top is the perfect cell's highest level, moved by r²SCAN's step from its k-point to the true top, and the gap of 3.5 eV is DD-RSH-CAM's by our DFT code. DD-RSH-CAM's share of exact exchange falls from 100% at short range to 16% at long range, which is the inverse of the crystal's electronic permittivity, and is half way between at 0.4 Å.", "As the Fermi level rises through the gap, the defect's charge seems to go from +2 to 0, then −1, then −2. (+2/0) lies 1.69 eV above the valence-band top and 1.85 eV below the conduction-band bottom. It takes more than one electron at once (negative U), and there the charge +1 lies 0.66 eV higher. (0/−1) lies 2.77 eV above the valence-band top and 0.76 eV below the conduction-band bottom. (−1/−2) lies 2.89 eV above the valence-band top and 0.64 eV below the conduction-band bottom.", "Counting from the valence-band top, the study from r²SCAN's energies, in HSE06's gap of 3.0 eV, has (+2/0) at 1.25 eV; (0/−1) at 2.28 eV; (−1/−2) at 2.45 eV. That puts (+2/0) 1.79 eV, (0/−1) 0.75 eV and (−1/−2) 0.59 eV below HSE06's conduction-band bottom.", "At a charge of +2, one Ga atom nearby moves 1.0 Å away from the site, and then has 4 Se at 2.31 to 2.78 Å, while one other Ga atom moves 1.0 Å away from the site. At a charge of 0, its 2 nearest Ga (at first 2.43 Å away) move about 0.25 Å inwards. At a charge of −1, with one unpaired electron and 56% of the atoms' spin on two Ga, its 2 nearest Ga (at first 2.43 Å away) move about 0.45 Å inwards. At a charge of −2, its 2 nearest Ga (at first 2.43 Å away) move about 0.6 Å inwards.", "The study in r²SCAN has these doubts, which the hybrid hasn't tested. With the Fermi level at the conduction-band bottom, Ga on Se's site and a distant vacancy of Ga together cost 0.8 eV less, so there this vacancy may turn into such a pair. A separate search, for the crystal's doping limits, found this defect lower, with a formation energy at the valence-band top of 4.16 eV at a charge of −1 and 6.57 eV at −2, though perhaps on another site. So a stable charge or a level may be missing or wrong here.", "The charge −1 is stable by only 0.06 eV, which is within this method's error, so it may not be stable at all.", "The remaining notes are on the crystal's structure and ground state.", "An estimate puts this formula's other structure higher. It rests on a stored DFT result in our DFT code's r²SCAN+rVV10, shifted by a fit to the scale of our DFT code's r²SCAN. Only the shift depends on a structure that a learned potential relaxed."]}, "run_times": {"this_property": ["Our DFT code, r²SCAN DFPT permittivity and Born charges with their ground state (56 atoms, 16 k-points, further k-points of its own for the field's response): 1.9 min on 16 vCPUs (AMD EPYC).", "Our DFT code, RPA@r²SCAN dielectric matrix at one q-point with its ground state (56 atoms, 1 k-point, 5,948 empty bands, 100 eV screening cutoff): 11 min on 16 vCPUs (AMD EPYC).", "Our DFT code, DD-RSH-CAM single point (56 atoms, 4 k-points): 12 min on 32 vCPUs (Intel Xeon).", "Our DFT code, DD-RSH-CAM's screened stand-in single point with band energies (56 atoms, 4 k-points, bands at 3 k-points): 15 min on 32 vCPUs (Intel Xeon).", "Our DFT code, r²SCAN single point (56 atoms, 2×2×2 k-mesh): 39 s on 4 vCPUs (AMD EPYC).", "Our DFT code, HSE06 single point with band energies (56 atoms, 4 k-points, bands at 3 k-points): 15 min on 32 vCPUs (AMD EPYC).", "Our DFT code, r²SCAN single point with band energies (56 atoms, 3×3×3 k-mesh, bands at 4 k-points): 35 s on 16 vCPUs (AMD EPYC).", "Our DFT code, r²SCAN DFPT Γ-point phonons, permittivity and Born charges with their ground state (56 atoms, 16 k-points, further k-points of its own for the field's response): 9.6 min on 16 vCPUs (AMD EPYC).", "pydefect, finite-size charge corrections, 20 runs: 2 to 3 s each on 4 vCPUs, summing to 46 s.", "Its runs, timed or not, include those on the perfect crystal, and the semilocal search for the defect's structures."]}}